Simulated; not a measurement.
{"fragment": "Si2H6", "formula": "Si2H6", "covered_by": "Nb*, 26 in the cell, or 16.9 a nm²", "face": "NbSi₂(10-12)", "about": "Part of a network of reactions for the thermal atomic layer deposition of NbSi2 on itself. The slab was cut from the crystal at rev-vdW-DF2's lattice (a = 4.810, c = 6.607 Å), and is 7.6 Å thick, with its lowest 52% of atoms held and Si outermost. In rev-vdW-DF2 it had the lowest surface energy, by only 1 to 3%, of 24 endings of 6 low-index faces that aren't polar, each in its smallest cell, at chemical potentials midway between those of the film's equilibria with its two neighbouring solids. In rev-vdW-DF2's tests of this slab with Cl, CO and an adatom, a finer k-mesh than the energies' moved an energy of adsorption by up to 0.006 eV (0.5%), a wider cell (where the site was the same) by 0.01 eV (1.0%), and more held layers by 0.03 eV (2.5%), where the percentages are of those energies' mean size.", "method": "Plane-wave PAW DFT in our DFT code. rev-vdW-DF2 made the structures and vibrations, from starts that learned potentials proposed, and r²SCAN+rVV10, optB88-vdW and RPBE are single points on those structures. optB88-vdW is close kin to rev-vdW-DF2, so their agreement shows little. RPBE has no dispersion, so it binds large fragments too weakly, to the slab and to each other. A star marks what is adsorbed. Energies are electronic, with no zero-point energy unless they say so. PET-MAD ran with D3 dispersion. The slab is Nb27Si60, with its lowest 45 atoms held, in a cell of 1.53 nm² by 27.5 Å, with a dipole correction. Its k-mesh is 2×2 shifted for structures and 3×3 shifted for energies, which are extrapolated from a Gaussian smearing of 0.2 eV. Each energy had a search for lower electronic states. rev-vdW-DF2's also tested for a magnet, and the other methods have spin only where it found one. In a bond or a structure the slab's atoms are marked (s) and the layer's (l), and z is from the slab's highest atom under the layer alone. Atoms count as bonded within 1.22 times the sum of their covalent radii plus 0.1 Å, and hollows of different stacking aren't told apart. Wavenumbers are with the slab held still, so by the reduced mass the stretch of a bond to one of its atoms is too low, by up to about half where that atom is much the lighter. The layer is held still too, so the stretch of a heavy atom's bond to one of its light atoms can be several times too low. The layer serves as the surface. Its atoms stay near their places in the lowest arrangement found in which all touch the slab, and none of the slab's moves by over about 1.8 Å. Each energy is taken against that layer alone. Whatever the equation names is added to the whole layer. Whether such a layer would form, or last at a process's temperature, isn't tested here.", "the_layer_alone_in_rev-vdW-DF2": {"copies_by_their_bonds": {"Nb to 1 Si": 9, "Nb to 1 Nb and 2 Si": 4, "Nb to 2 Nb and 5 Si": 3, "Nb to 1 Nb and 3 Si": 3, "Nb to 3 Nb and 4 Si": 3, "Nb to 2 Nb and 3 Si": 2, "Nb to 1 Nb and 1 Si": 1, "Nb to 2 Nb and 4 Si": 1}, "contacts_of_bonding_length_between_copies": {"Nb–Nb": 82}, "it_rebuilds_the_face": "It moves atoms of the slab by up to about 1.8 Å."}, "known_errors": ["Against 9 binding energies of H, O and small molecules on Ru, Rh and Ir, derived from measurements, the mean absolute error was 0.33 eV (29% of the mean size) in rev-vdW-DF2, 0.49 (43%) in r²SCAN+rVV10, 0.33 (29%) in optB88-vdW and 0.29 (25%) in RPBE. In rev-vdW-DF2, all of them were too strong. RPBE's error is mostly that of NH₃ and two alkanes, which it binds too weakly or not at all. In rev-vdW-DF2, 7 differences between them of over 0.2 eV (0.61 on average) were 25% off, and 100% had the right sign. So rev-vdW-DF2 missed our pass mark (0.2 eV and 25%, with differences under 50% off and 85% right in sign). Trends between faces are barely tested. No measured case had a halogen, a precursor or a large ligand, or was on Mo or a compound.", "That check is of clean faces. Among spectators only two values were checked, water's binding among O on Ru and CO's barrier to burning among O on Rh (with 0.44 of a layer, against the measured 0.5), and the mean absolute error was 0.18 eV (20% of the mean size) in rev-vdW-DF2, 0.33 (37%) in r²SCAN+rVV10, 0.18 (21%) in optB88-vdW and 0.27 (30%) in RPBE. These are too few for a pass.", "A lower arrangement may exist. A fragment that is no step's reactant has seldom had such a start.", "Of 161 random states and tops on covered faces, a search twice as long from another seed found one lower by over 0.1 eV for 29 (18%), by 1.12 eV at most, and only a higher one for 25. It found one for 1 of the 2 that had none.", "In 14 random cases with no spin in the narrower cells, VASP's r²SCAN+rVV10 gave the saddles' heights over their two ends within 0.008 eV of this program's on average (1.0% of their mean size), and 0.04 eV at worst."], "search": "The learned potential PET-MAD relaxed 40 starts. The starts brought the free molecule down onto the layer, so a lower form may lie behind a barrier. Another learned potential relaxed the lowest again, with more starts. DFT relaxed 4 of the proposed structures.", "reaction": "Si2H6(g) → Si2H6*", "its_energy_eV": {"covered": {"rev-vdW-DF2": -2.8, "r²SCAN+rVV10": -3.14, "optB88-vdW": -2.68, "RPBE": -2.04, "range": "1.10 eV, 41% of their mean size (0.46 eV without RPBE)", "signs": "agree"}}, "in_rev-vdW-DF2": {"bonded": "Si to 1 Nb; H to 1 Nb (×3); Si to 4 Nb", "bonds_to_the_slab_Å": {"Si1–Nb(l)": [2.63], "H2–Nb(l)": [2.07], "Si5–Nb(l)": [2.67, 2.7, 2.79, 2.8], "H6–Nb(l)": [1.9], "H8–Nb(l)": [1.88]}, "own_bonds_Å": {"Si1–H2": 1.58, "Si1–H3": 1.5, "Si1–H4": 1.5, "Si1–Si5": 2.47, "Si5–H6": 1.82, "Si5–H7": 1.5, "Si5–H8": 1.88}, "bader_charge_e": -1.11, "bader_charges_e": {"Si1": 1.71, "H2": -0.67, "H3": -0.64, "H4": -0.64, "Si5": 0.81, "H6": -0.56, "H7": -0.6, "H8": -0.53}, "work_function_eV": {"the_layer_alone": 4.06, "with_it": 4.22}, "wavenumbers_cm-1": "63 107 174 191 237 275 340 406 429 448 559 573 613 742 784 856 905 1145 1464 1510 1656 2073 2129 2138", "structure_Å": "Si1 0.00 0.00 4.79; H2 -1.02 0.64 3.77; H3 0.51 1.13 5.63; H4 -0.86 -0.88 5.65; Si5 1.81 -1.34 3.76; H6 2.98 0.02 4.05; H7 2.18 -1.77 5.15; H8 0.59 -2.76 3.93; Nb(l) 0.18 0.12 2.17; Nb(l) -0.02 -2.72 2.15; Nb(l) 3.06 0.65 2.26; Nb(l) 2.39 -1.95 1.23"}, "notes": ["So that value says nothing of the layer's effect, and isn't given."], "doubts": ["Some of these results are doubtful; see the notes after them."], "notes_on_the_results": {"doubts": ["Si2H6* moves an atom of the slab or the layer by 1.55 Å, so it doesn't simply lie on the face as that was cut.", "In rev-vdW-DF2 2 of 4 starts of Si2H6* didn't stay as they were. The lowest of those became SiH3* + SiH* + 2 H*, 3.00 eV below the given state, which may be short-lived.", "On PET-MAD 40 of 40 starts of Si2H6* broke up, so it may split as it lands. Its state is only the lowest that stayed whole.", "The layer itself may not last. In rev-vdW-DF2 a structure of it in which one of the slab's atoms left its site lay 1.15 eV lower, and was set aside."]}, "run_times": ["a search for a fragment's layers with the learned potential PET-MAD (117 atoms): 2,998 s on 16 vCPUs (AMD EPYC).", "anneals by molecular dynamics, and relaxations with a learned potential, and not DFT (113 atoms): 100 s on one shared H100.", "relaxations with a learned potential, and not DFT, 2 runs (113 to 121 atoms): 2 to 16 s each on one shared H100.", "rev-vdW-DF2 relaxation of a slab in our DFT code, 9 runs (113 to 121 atoms): 211 to 802 s each on 16 vCPUs (AMD EPYC, Intel Xeon).", "rev-vdW-DF2 single point on a slab in our DFT code, with a search for lower electronic states, 6 runs (113 to 121 atoms): 50 to 1,297 s each on 16 vCPUs (AMD EPYC, Intel Xeon).", "a search for a fragment's poses with the learned potential PET-MAD (121 atoms): 427 s on 16 vCPUs (Intel Xeon).", "r²SCAN+rVV10 single point on a slab in our DFT code, with a search for lower electronic states, 3 runs (113 to 121 atoms): 221 to 544 s each on 16 vCPUs (AMD EPYC, Intel Xeon).", "optB88-vdW single point on a slab in our DFT code, with a search for lower electronic states, 3 runs (113 to 121 atoms): 71 to 182 s each on 16 vCPUs (AMD EPYC, Intel Xeon).", "RPBE single point on a slab in our DFT code, with a search for lower electronic states, 3 runs (113 to 121 atoms): 66 to 103 s each on 16 vCPUs (AMD EPYC, Intel Xeon).", "rev-vdW-DF2 force constants of an adsorbate by finite differences in our DFT code, 2 runs (121 atoms): 513 to 528 s each on 16 vCPUs (AMD EPYC)."]}